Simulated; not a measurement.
{"formula": "LaCd", "space_group": "Pm-3m", "property": "surface energy and work function", "of": {"face": "(1 1 1)", "terminations": ["Cd, with La at 1.13 Å beneath it as cut", "La, with Cd at 1.13 Å beneath it as cut"]}, "method": {"name": "r²SCAN on a slab", "program": "dft", "known_error": "In our r²SCAN tests on four faces of Fe and Ni, work functions were 0.25 to 1.0 eV too low, and Fe's mean surface energy matched measurement; other magnets' are untested."}, "notes": ["The slab was started in the crystal's magnetic order, and no other was tried at the face.", "The surface stress is rough: in our test on one face of a metal, it went from 0.8 to 1.9 N/m with the mesh and the thickness.", "The cut breaks 22.4 La–Cd (3.40 Å) and 11.2 La–La (3.93 Å) bonds per nm², for the two new faces together.", "The slab's two sides differ, so its energy and stress are their means, and any pair of numbers is in the order of the terminations.", "The slab is bare and stoichiometric. A learned potential (PET-OMat) chose its cut and starting positions, from which r²SCAN relaxed it, with its middle held. A reconstruction may have been missed, and no other thickness was tried."], "caution": "The crystal's structure or ground state is in some doubt; see the notes after the results.", "values": {"mean_surface_energy_J_per_m2": 0.93, "work_function_eV": [3.47, 2.39], "mean_tensile_surface_stress_averaged_over_directions_N_per_m": 0.6, "outer_atoms_move_out_from_slab_middle_A": [{"Cd": -0.34}, {"La": -0.17}]}, "structure": {"cell": {"a": 3.93}, "sites": [["La", "1a", 0, 0, 0], ["Cd", "1b", 0.5, 0.5, 0.5]], "relaxed_in": "r²SCAN", "starting_structure": "a measured one from the Crystallography Open Database", "slab": {"atoms": 14, "thickness_A": 15.9, "surface_cell": {"a": 5.56, "b": 5.56, "gamma": 60.0}}}, "ground_state": {"method": "r²SCAN", "program": "dft", "energy_above_hull_meV_per_atom": 0, "magnetic_order": "ferromagnetic"}, "notes_on_the_results": {"notes": ["Another cut of this face gives 0.91 J/m².", "The remaining notes are on the crystal's structure and ground state.", "DFT often gives a metal weak moments that the real one lacks, so this one's may not be real."]}, "run_times": {"this_property": ["The learned potential PET-OMat, first guess at the structure, which DFT may not use (2 atoms): 10 s on 4 vCPUs (AMD EPYC).", "The learned potential PET-OMat, screening and relaxations of candidate slabs, 3 runs (at most 96 atoms): from 25 s (1 face) to 40 s (8 faces) on 16 vCPUs (AMD EPYC), summing to 97 s.", "r²SCAN relaxation in a fixed cell, 5 runs (spin-polarised, cell with vacuum): from 24 s (8 atoms, 100 k-points, 3 steps) to 2.2 min (28 atoms, 28 k-points, 4 steps) on 16 vCPUs (AMD EPYC), summing to 4.6 min.", "r²SCAN single point, 4 runs (spin-polarised, cell with vacuum): from 41 s (14 atoms, 100 k-points) to 3.5 min (28 atoms, 60 k-points) on 16 vCPUs (AMD EPYC), summing to 6.2 min.", "r²SCAN single point, 6 runs (spin-polarised): from 20 s (2 atoms, 3,332 k-points) to 2.4 min (4 atoms, 1,740 k-points) on 4 vCPUs (AMD EPYC), summing to 6.8 min.", "Together these used 3.8 vCPU-hours.", "These runs were for 5 cuts of its faces together."]}}